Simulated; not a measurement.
{"title": "Selective deposition: RuO₄ [ruthenium tetroxide] on a layer of the inhibitor MeSH [methanethiol] on bare Ru(0001)", "layer": {"each_molecule_binds_by": "MeSH → CH₃S* + ½ H₂", "molecules_in_the_full_cell": 10, "molecules_per_nm2": 6.3, "note": "The layer is taken as given here, whether or not it would form and last at a process's temperature."}, "notation": "A star marks what is bound to the surface, and an inhibitor's group is written as its formula in square brackets.", "series": [{"series": "Selective deposition: RuO₄ [ruthenium tetroxide] on a layer of MeSH [methanethiol] on each surface", "what_changes": "the surface"}, {"series": "Selective deposition: each precursor on a layer of MeSH [methanethiol] on bare Ru(0001)", "what_changes": "the precursor"}, {"series": "Selective deposition: RuO₄ [ruthenium tetroxide] on a layer of each inhibitor on bare Ru(0001)", "what_changes": "the inhibitor"}], "method": {"slab": "The slab was cut from the bulk crystal, with 4 atomic layers. The lowest 2 are held at the bulk's places. Its pattern was then repeated in a wider cell. Learned potentials proposed the layer's packing. For this record DFT relaxed all but the 50 held atoms of the slab's 150 (Ru₁₀₀C₁₀H₃₀S₁₀), in a periodic cell of 13.49 by 13.49 Å at 120° (1.57 nm²) that is 25 Å high. Those atoms and that height are the full layer's.", "dft": "Plane-wave PAW DFT, with a cutoff of 540 eV (around which the plane waves fade out), a 2×2 mesh of k-points shifted from Γ by 0.5 and 0.5 of a step, Gaussian smearing of 0.2 eV and a dipole correction. Each gas is one molecule in a box, at the same cutoff. Structures were converged on r²SCAN+rVV10's own forces, to 0.05 eV/Å, or at worst 0.1, unless a doubt says otherwise, by our optimiser, in which a learned potential only chooses the next point. Each energy is then a single point with a search for lower electronic states, magnetic ones included. The values in optB88-vdW and rev-vdW-DF2 are such single points on r²SCAN+rVV10's structures, and not those methods' own minima or saddles.", "search": "The structures were proposed by the potential PET-MAD (PET-MAD-S 1.6, learned from r²SCAN without spin), with D3(BJ) added. For binding, the whole precursor was dropped on the layer from up to 32 starts, and the lowest were briefly annealed with the layer. A reaction's own start counts as bound too, unless the potential's way in to it has a hump that would hinder it. A lower start behind such a hump is noted, or listed as a reaction if it binds by over 1.8 eV. Each search's energies count from the lowest, in DFT, of a few forms of the layer alone, among them any lower one that it had itself made. These reactions were searched, unless a note says otherwise: the sort that is fastest on the clean face and up to two others, at the roomiest places that the layer leaves, and the likeliest of a few sorts of attack on the inhibitor. For each, the precursor was lowered into the layer from up to 32 starts, held with its bonds half made, and annealed. The lowest structures were climbed to saddles, or scanned along those bonds. Where the top was low, the precursor was also drawn back out by stages, to look for a higher point on its way in. DFT then converged the best path's top and its products, but didn't follow the path between them. A saddle has a negative curvature in DFT along the reacting bonds, and may have soft unstable motions besides. Where none was reached, the top is a structure that springs held, without the springs' energy, which can lie above or below the true saddle. Where the way in has a top too, the values are for the one whose free energy at 500 K is estimated to be higher, and each rate takes whichever is higher by its own method and temperature. A second learned potential also annealed some of the best structures, and its structure is used where DFT found that clearly lower. A lower pose or path, or another reaction altogether, may exist.", "states": "All of these are r²SCAN+rVV10's, unless a key names another method. An atom's number is its place in the cell, and a bonded neighbour is any atom within about 1.3 times the sum of the covalent radii, which at a saddle can be a mere contact. Energies count from the surface before the step, with any arriving gas far away. Atoms' moments are Hirshfeld's. The dipole is the whole cell's, and is positive where its positive end is on top. The room above a site is the mean distance to the inhibitors' nearest heavy atom from points 1.5, 3 and 4.5 Å above it, each counted up to 6 Å. Positions are those of the precursor and the atoms that hold it, with the vacuum along +z.", "rates": "Rates are by transition-state theory, from each named method's energies on r²SCAN+rVV10's structures, with a value for each temperature. The spread is the range of the methods' logarithms. rev-vdW-DF2 and optB88-vdW are close kin, so their agreement shows little. Gases are ideal, with their translation, rigid rotation, symmetry number and spin. Vibrations from the clean face are r²SCAN+rVV10's harmonic ones for the same sort of state without the inhibitor, so they leave out any entropy that crowding takes. Estimated vibrations come from a rule of ours, which turns a gas's rigid motions into soft vibrations and is fitted to calculated ones, so their prefactors are only typical ones. On 919 calculated states, most of them outside that fit, it misses the free energy's thermal part by 12% on average (about 13-fold in a rate at 280 °C), and by far more with bulky ligands, so it's shifted to match a like calculated state where there is one. Every site is taken to cover 0.2 nm², to match the calculated one, to ignore its neighbours and to trap each molecule that strikes it while it's empty. Desorption follows from that by detailed balance. “At once” marks a constant over kT/h, about 10¹³ s⁻¹, where this theory fails and no spread is given. A reaction's rate is how fast an unreacted site is converted for good, if that were its only reaction. A product can fall back until its by-product leaves, or until a further step uses it up, which is assumed to take a second. Only the time that a site spends unreacted is counted, so a rate can exceed that step's. The rate includes the wait for a molecule, so it can't exceed the collisions, and methods that all reach that limit may still differ on the barrier. Tunnelling, other conformers and a weakly bound molecule's free gliding are left out, so the spread isn't the whole error. These are single steps on an ideal face, and not rates of growth."}, "known_errors": ["This method's transition states missed our check against measurements: r²SCAN+rVV10 put 18 of 19, mostly of small molecules on silicon and metals, lower against the gas than experiments do, and was off by 0.38 eV on average (76% of their mean size, or 3.7 decades in a rate at 250 °C), and rev-vdW-DF2 by 0.30 eV (59%). A second check judged r²SCAN+rVV10's mean errors by pass marks that we fixed beforehand. Its measurements are mostly of small molecules, and its desorptions mostly of weakly bound ones, near 200 K. The 55 free-energy barriers to desorption from metals were 22% off, mostly too high, which passes, but is no better than guessing one value for all (rev-vdW-DF2 was 30% off, mostly too low, and misses). Without Au and Ag r²SCAN+rVV10's error is 32%, which would miss. The 31 on bare oxides and graphite were 18% off, which passes (rev-vdW-DF2 was 29% off, and misses). The 20 prefactors of desorption were 1.5 decades off, mostly too high, which only just passes, but is no better than guessing one value for all. The 16 free-energy barriers to a first reaction on metals were 26% off, mostly too low, which misses (rev-vdW-DF2 was 26% off, mostly too low, and misses). The 14 free-energy barriers to a layer's decomposition on metals were 51% off, mostly too high, which misses, and is no better than guessing one value for all (rev-vdW-DF2 was 50% off, and misses). The worst was four times too high, in a perfect layer that left its fragments no free site, and 3 more layers gave no value. The 10 chances that a precursor reacts at a collision were 4.2 decades off, too high in 8, which misses, and is no better than guessing one value for all (rev-vdW-DF2 was 4.0 decades off, too high in 8, and misses). About half of those references are our estimates from the dose that saturates a face, whereas the calculation is for its best site. The 12 chances that H₂ or CH₄ reacts at a collision with a metal were 1.6 decades off, too high in 12, which passes (rev-vdW-DF2 was 1.0 decades off, too high in 10, and passes). The 43 full layers' densities were 27% off, which misses. On metals the outcome was right for 42 of 43 molecules that react on heating, and 18 of 27 that leave whole, which misses. Another 5 of its slowest cases hadn't ended. No rate was checked for a precursor of Mo, Ru or Hf, on a native oxide, or for any precursor on a layer.", "The layer is one packing in a small periodic cell, on an ideal slab, and a missing molecule repeats in every cell. A real layer has a range of gaps, and boundaries and dirt, and can spread aside to make room. A co-reactant can also change it, as by hydrolysing a silane's remaining ligands. So these numbers don't say whether a real film grows. No barrier in a layer has been checked against a measurement.", "Forty cases on layers were searched again, from another seed and with twice the effort. In r²SCAN+rVV10, 76 bound states moved by 0.06 eV on average (5% of the binding), and three were lower by 0.2 to 0.9 eV. 126 reactions' tops moved by 0.15 eV (13% of their mean distance from the gas's level): 12 were lower by 0.2 to 1.3 eV, and 14 higher by 0.2 to 1.0. So the fastest rate at 250 °C moved over a hundredfold on 17 of 75 faces. Both searches share their potentials and their rules for sites, and can miss the same path.", "Outside the rates, energies are electronic ones, extrapolated to no smearing, with no zero-point, thermal or entropy terms and no spin–orbit coupling. They hold for this slab and coverage, and the slab's size wasn't varied for this case.", "These are calculated steps on ideal slabs, and no forecast of whether or where a film grows, even where the methods agree. A rule that we built on such steps called 22 of 50 published cases of selective deposition rightly (44%), where always saying “no selectivity” gets 25."], "on_the_full_layer": {"the_layer_alone": {"room_above_the_roomiest_site_Å": 1.8, "work_function_eV": 3.05, "dipole_e_Å": 1.81}, "binding": {"doubts": ["Some of these results are doubtful; see the notes after them."], "value": {"quantity": "adsorption energy of the whole precursor, which is negative where it binds", "eV": {"r²SCAN+rVV10": -1.7, "optB88-vdW": -1.32, "rev-vdW-DF2": -1.27}, "agreement": "The slab's 3 methods with dispersion agree on the sign, and span 0.43 eV, or 25% of r²SCAN+rVV10's value."}, "held_by": "the charge that it has traded with the surface, with no bond or hydrogen bond, going by distances", "shortest_distances_Å": {"its Ru to an inhibitor's H": 2.94}, "height_of_its_Ru_above_the_undisturbed_layer's_highest_heavy_atom_Å": 1.9, "bader_charge_of_the_bound_molecule_e": -0.87, "notes_on_the_results": {"doubts": ["The bound precursor is partly or wholly an ion, with no bond to the face or the layer. Such ions repel, so this binding holds only for about one to a cell, and doesn't show that they would fill the sites. No hybrid checked that transfer of charge, which semilocal functionals tend to overstate."]}}, "reactions": [{"sort": "scission of its Ru–O bond", "equation": "RuO₄ → RuO₃* + O*, where the product has changes beyond this equation (1 more O parted from the Ru)", "outcome": "DFT converged a saddle. That top lies below the bound precursor, so no barrier from there was found.", "doubts": ["Some of these results are doubtful; see the notes after them."], "values": [{"quantity": "energy of the saddle, from the layer and the gas apart", "eV": {"r²SCAN+rVV10": -3.09, "optB88-vdW": -2.11, "rev-vdW-DF2": -2.16}, "agreement": "The slab's 3 methods with dispersion agree on the sign, and span 0.98 eV, or 32% of r²SCAN+rVV10's value."}, {"quantity": "that top less the same reaction's on the clean face, each from its own reactants apart, in its own cell and at its own best site, which needn't be the same one", "eV": {"r²SCAN+rVV10": 2.18, "optB88-vdW": 2.45, "rev-vdW-DF2": 2.37}, "agreement": "The slab's 3 methods with dispersion agree on the sign, and span 0.27 eV, or 12% of r²SCAN+rVV10's value."}, {"quantity": "reaction energy with all the products on the surface, from the layer and the gas apart", "eV": {"r²SCAN+rVV10": -3.64, "optB88-vdW": -2.65, "rev-vdW-DF2": -2.73}, "agreement": "The slab's 3 methods with dispersion agree on the sign, and span 0.99 eV, or 27% of r²SCAN+rVV10's value."}], "states": [{"state": "the reaction's top", "energy_eV": -3.09, "lengths_Å": {"Ru151–O155": 2.34, "O155–Ru96": 1.95}, "height_of_its_Ru_above_the_undisturbed_layer's_highest_heavy_atom_Å": -1.3, "bonded_neighbours_Å": {"Ru96": "O155 1.95, O152 2.01, 10 Ru at 2.59 to 2.80", "Ru151": "O153 1.75, O154 1.84, O155 2.34, S132 2.42, Ru96 2.59, Ru80 2.66, Ru100 2.70", "O155": "Ru96 1.95, Ru91 2.02, Ru151 2.34"}, "bader_charges_e": {"Ru96": 0.49, "Ru151": 1.23, "O155": -0.9}, "moments_muB": {"cell": 1.15, "Ru96": -0.02, "Ru151": 0.7, "O155": 0.0}, "work_function_eV": 3.04, "dipole_e_Å": 1.79}, {"state": "the products on the surface", "energy_eV": -3.64, "lengths_Å": {"Ru151–O155": 3.16, "O155–Ru96": 2.0}, "height_of_its_Ru_above_the_undisturbed_layer's_highest_heavy_atom_Å": -1.2, "bonded_neighbours_Å": {"Ru96": "O155 2.00, O152 2.00, 10 Ru at 2.60 to 2.84", "Ru151": "O153 1.72, O154 1.86, S132 2.29, Ru80 2.63, Ru96 2.70, Ru100 2.78", "O155": "Ru91 1.96, Ru92 2.00, Ru96 2.00"}, "bader_charges_e": {"Ru96": 0.48, "Ru151": 1.1, "O155": -0.9}, "work_function_eV": 3.0, "dipole_e_Å": 1.83}], "positions_Å": {"the reaction's top": "Ru76 5.44 12.52 12.39; Ru80 8.07 12.43 12.30; Ru91 8.11 7.83 12.47; Ru96 6.80 10.15 12.43; Ru97 4.01 10.08 12.64; Ru100 9.56 10.08 12.32; S132 9.33 13.01 14.13; Ru151 8.19 10.91 14.49; O152 5.45 11.00 13.65; O153 7.32 11.27 15.96; O154 9.74 9.95 14.30; O155 7.14 8.90 13.88"}, "notes_on_the_results": {"doubts": ["Its saddle wasn't followed down to the reactants and the products.", "The search moved inhibitors by up to 1.9 Å across the face, and the energies include that. No barrier to those moves was calculated, so the layer may block more than this shows.", "Bonds that the equation doesn't show have changed in the reaction's top (Ru151–O152 parted), and its energy includes that.", "Bonds that the equation doesn't show have changed in the products on the surface (Ru151–O152 parted), and its energy includes that."]}}], "not_searched": ["No further reaction was searched, since in the learned potential the precursor reacts freely with the face itself."], "rates": {"celsius": [150, 250, 350], "gas_pressure_Pa": 10, "log10_collisions_with_a_site_per_second": [4.3, 4.3, 4.2], "the_whole_molecule": {"vibrations": "estimated", "entropy_of_adsorption_J_per_mol_K_at_250_C_and_1_bar": -141, "desorption": {"log10_prefactor_per_second_at_250_C": 15.4, "arrhenius_activation_energy_eV_at_250_C": {"r²SCAN+rVV10": 1.59, "rev-vdW-DF2": 1.15, "optB88-vdW": 1.21}, "log10_rate_constant_per_second": {"r²SCAN+rVV10": [-3.6, 0.1, 2.5], "rev-vdW-DF2": [1.6, 4.3, 6.1], "optB88-vdW": [1.0, 3.7, 5.6], "spread": [5.2, 4.2, 3.6]}}, "log10_share_of_sites_taken_if_it_did_not_react": {"r²SCAN+rVV10": [0.0, 0.0, 0.0], "rev-vdW-DF2": [0.0, -0.3, -1.9], "optB88-vdW": [0.0, -0.1, -1.4], "spread": [0.0, 0.3, 1.9]}}, "reactions": [{"equation": "RuO₄ → RuO₃* + O*, where the product has changes beyond this equation (1 more O parted from the Ru)", "vibrations": "from the clean face and estimated", "over_its_transition_state_from_the_bound_molecule": {"log10_rate_constant_per_second": {"r²SCAN+rVV10": ["at once", "at once", "at once"], "rev-vdW-DF2": ["at once", "at once", "at once"], "optB88-vdW": ["at once", "at once", "at once"]}}, "log10_reverse_rate_constant_per_second": {"r²SCAN+rVV10": [6.0, 7.2, 8.1], "rev-vdW-DF2": [5.7, 7.1, 8.0], "optB88-vdW": [6.1, 7.3, 8.2], "spread": [0.4, 0.2, 0.2]}, "log10_chance_that_a_colliding_molecule_reacts_before_it_leaves": {"r²SCAN+rVV10": [0.0, 0.0, 0.0], "rev-vdW-DF2": [0.0, 0.0, 0.0], "optB88-vdW": [0.0, 0.0, 0.0], "spread": [0.0, 0.0, 0.0]}, "log10_rate_per_site_per_second": {"r²SCAN+rVV10": [4.3, 4.3, 4.2], "rev-vdW-DF2": [4.3, 4.3, 4.2], "optB88-vdW": [4.3, 4.3, 4.2], "spread": [0.0, 0.0, 0.0]}}]}}, "on_the_layer_with_one_molecule_missing": {"the_layer_alone": {"room_above_the_roomiest_site_Å": 3.0, "work_function_eV": 2.89, "dipole_e_Å": 1.94}, "binding": {"doubts": ["Some of these results are doubtful; see the notes after them."], "value": {"quantity": "adsorption energy of the whole precursor, which is negative where it binds", "eV": {"r²SCAN+rVV10": -3.51, "optB88-vdW": -3.15, "rev-vdW-DF2": -3.04}, "agreement": "The slab's 3 methods with dispersion agree on the sign, and span 0.47 eV, or 13% of r²SCAN+rVV10's value."}, "held_by": "bonding of its O to the face's Ru", "shortest_distances_Å": {"its O to the face's Ru": 1.98}, "height_of_its_Ru_above_the_undisturbed_layer's_highest_heavy_atom_Å": -0.2, "bader_charge_of_the_bound_molecule_e": -1.38, "notes_on_the_results": {"doubts": ["The search moved inhibitors by up to 1.8 Å across the face, and the energies include that. No barrier to those moves was calculated, so the layer may block more than this shows."]}}, "reactions": [{"sort": "scission of its Ru–O bond", "equation": "RuO₄ → RuO₃* + O*"}], "not_searched": ["No further reaction was searched, since in the learned potential the precursor reacts freely with the face itself."], "note_on_the_rates": "The bound precursor hardly leaves at these temperatures, so its metal is taken up however slowly it then reacts.", "rates": {"celsius": [150, 250, 350], "gas_pressure_Pa": 10, "log10_collisions_with_a_site_per_second": [4.3, 4.3, 4.2], "the_whole_molecule": {"vibrations": "estimated", "entropy_of_adsorption_J_per_mol_K_at_250_C_and_1_bar": -185, "desorption": {"log10_prefactor_per_second_at_250_C": 17.7, "arrhenius_activation_energy_eV_at_250_C": {"r²SCAN+rVV10": 3.5, "rev-vdW-DF2": 3.02, "optB88-vdW": 3.14}, "log10_rate_constant_per_second": {"r²SCAN+rVV10": [-23.9, -15.9, -10.6], "rev-vdW-DF2": [-18.3, -11.4, -6.7], "optB88-vdW": [-19.6, -12.5, -7.7], "spread": [5.6, 4.5, 3.9]}}, "log10_share_of_sites_taken_if_it_did_not_react": {"r²SCAN+rVV10": [0.0, 0.0, 0.0], "rev-vdW-DF2": [0.0, 0.0, 0.0], "optB88-vdW": [0.0, 0.0, 0.0], "spread": [0.0, 0.0, 0.0]}}, "reactions": [{"equation": "RuO₄ → RuO₃* + O*"}]}}, "run_times": ["annealing of the layer with the learned potential PET-MAD and D3(BJ), 2 runs (145 to 150 atoms): 438 to 1,762 s each on 16 vCPUs (AMD EPYC).", "search for the precursor's poses on the layer with the learned potential PET-MAD and D3(BJ), 2 runs (150 to 155 atoms): 1,127 to 1,299 s each on 16 vCPUs (AMD EPYC).", "search for the precursor's reaction in the layer with the learned potential PET-MAD and D3(BJ), 2 runs (150 to 155 atoms): 4,167 to 4,199 s each on 16 vCPUs (AMD EPYC).", "r²SCAN+rVV10 relaxation of a molecule in the DFT code, with the learned potential PET-MAD choosing the steps (5 atoms): 27 s on 8 vCPUs (AMD EPYC).", "r²SCAN+rVV10 single point of a molecule in the DFT code, with a search for lower electronic states (5 atoms): 35 s on 8 vCPUs (AMD EPYC).", "r²SCAN+rVV10 relaxation, with the learned potential PET-MAD choosing the steps, 10 runs (145 to 155 atoms): 86 to 1,070 s each on 16 vCPUs (AMD EPYC, Intel Xeon).", "anneals by molecular dynamics, and relaxations with a learned potential, and not DFT, 4 runs (150 to 155 atoms): 137 to 217 s each on one shared H100.", "r²SCAN+rVV10 single point, with a search for lower electronic states, 8 runs (145 to 155 atoms): 1,439 to 6,203 s each on 16 vCPUs (AMD EPYC, Intel Xeon).", "r²SCAN+rVV10 relaxation, with the learned potential PET-MAD choosing the steps (155 atoms): 509 s on 32 vCPUs (AMD EPYC).", "r²SCAN+rVV10 single point, with a search for lower electronic states, 2 runs (155 atoms): 1,642 to 2,315 s each on 32 vCPUs (Intel Xeon).", "r²SCAN+rVV10 search for a saddle in the DFT code, with the learned potential PET-MAD choosing the steps, 2 runs (150 to 155 atoms): 1,076 to 1,398 s each on 16 vCPUs (AMD EPYC, Intel Xeon).", "r²SCAN+rVV10 search for a saddle in the DFT code, with the learned potential PET-MAD choosing the steps (155 atoms): 2,191 s on 32 vCPUs (Intel Xeon).", "rev-vdW-DF2 single point, with a search for lower electronic states, 5 runs (145 to 155 atoms): 704 to 1,334 s each on 16 vCPUs (AMD EPYC, Intel Xeon).", "optB88-vdW single point, with a search for lower electronic states, 5 runs (145 to 155 atoms): 487 to 1,536 s each on 16 vCPUs (AMD EPYC, Intel Xeon).", "rev-vdW-DF2 single point of a molecule in the DFT code, with a search for lower electronic states (5 atoms): 14 s on 8 vCPUs (AMD EPYC).", "optB88-vdW single point of a molecule in the DFT code, with a search for lower electronic states (5 atoms): 13 s on 8 vCPUs (AMD EPYC).", "rev-vdW-DF2 single point, with a search for lower electronic states, 3 runs (150 to 155 atoms): 452 to 842 s each on 32 vCPUs (AMD EPYC, Intel Xeon).", "optB88-vdW single point, with a search for lower electronic states, 3 runs (150 to 155 atoms): 344 to 426 s each on 32 vCPUs (AMD EPYC)."]}